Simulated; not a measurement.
{"formula": "Tl2SrBr4", "space_group": "C2/m", "property": "relaxed structure and formation energy", "method": {"name": "r²SCAN+rVV10", "program": "our DFT code"}, "notes": ["The values with spin–orbit coupling rest on a further run, with no atom moved. All the others leave it out. In our tests on six compounds, our DFT code and VASP differed by 0.01 eV per atom on average in the coupling's effect on the formation energy.", "The hull is built from a list of measured and predicted phases of these elements, in the same method. Most of those were relaxed by a learned potential and then loosely by DFT, which in a few left the potential's cell as it was.", "Without spin–orbit coupling, which lowers free atoms of Tl, Pb, Bi and Po, the cohesive energy is too high.", "A label such as Br1 counts that element's sites, in the structure's order.", "Without spin–orbit coupling, the gap in r²SCAN+rVV10 of a halide of Tl or Pb is typically about 10% too narrow.", "With spin–orbit coupling a gap in r²SCAN+rVV10 is usually too narrow, so it needn't be nearer the real one than the gap without."], "caution": "Some of these results are doubtful; see the notes after them.", "structure": {"cell": {"a": 12.739, "b": 4.573, "c": 9.113, "beta": 117.08}, "sites": [["Tl", "4i", 0.3488, 0, 0.3424], ["Sr", "2a", 0, 0, 0], ["Br", "4i", 0.0832, 0, 0.3672], ["Br", "4i", 0.3273, 0, 0.9258]], "relaxed_in": "r²SCAN+rVV10", "before_relaxation": {"source": "a calculated one from the Alexandria database", "space_group": "C2/m", "cell": {"a": 16.398, "b": 4.587, "c": 8.698, "beta": 118.09}, "sites": [["Tl", "4i", 0.2949, 0, 0.313], ["Sr", "2a", 0, 0, 0], ["Br", "4i", 0.1168, 0, 0.3959], ["Br", "4i", 0.3726, 0, 0.9986]]}}, "values": {"formation_energy_eV_per_atom": -1.545, "energy_above_hull_meV_per_atom": 49, "cohesive_energy_eV_per_atom": 3.34, "band_gap_eV": 3.52, "gap_is_direct": false, "least_direct_gap_eV": 3.55, "density_g_per_cm3": 5.73, "volume_Å3_per_atom": 33.76, "magnetic_order": "none", "formation_energy_with_spin_orbit_eV_per_atom": -1.493, "band_gap_with_spin_orbit_eV": 3.26, "least_direct_gap_with_spin_orbit_eV": 3.28, "dimensions_of_bonding": 3, "is_polar": false, "nearest_neighbours_Å": {"Sr–Br": 3.02, "Tl–Br": 3.3}, "neighbours": {"Tl": "8 Br at 3.30 to 3.68 Å and 1 Tl at 3.61 Å", "Sr": "6 Br (2 at 3.02 and 4 at 3.03 Å) [SrBr₆ octahedron, angles 82 to 98°]", "Br1": "1 Sr at 3.02 Å and 5 Tl (2 at 3.30, 1 at 3.49 and 2 at 3.68 Å)", "Br2": "2 Sr at 3.03 Å (98° apart) and 3 Tl (2 at 3.35 and 1 at 3.68 Å)"}, "lowest_mixture_of_other_formulas": [{"formula": "TlSr2Br5", "space_group": "P2_1/c", "share_of_atoms": 0.571, "formation_energy_eV_per_atom": -2.073, "structure_is_from": "the Materials Project"}, {"formula": "TlBr", "space_group": "Pm-3m", "share_of_atoms": 0.429, "formation_energy_eV_per_atom": -0.954, "structure_is_from": "the Materials Project"}], "energy_above_that_mixture_meV_per_atom": 49}, "notes_on_the_results": {"notes": ["DFT reaches this structure both by itself and after a learned potential has taken the relaxation's first steps. No distortion of lower symmetry was looked for, except any that an order of spins or orbitals brings, so the crystal may be unstable against one.", "The crystal's relaxation moved far from the starting structure.", "Through its 8 Br, Tl shares faces with 3 Tl and 1 Sr, edges with 6 Tl and 2 Sr, and corners with 4 Tl and 4 Sr. Through its 6 Br, Sr shares faces with 2 Tl, edges with 4 Tl and 2 Sr, and corners with 8 Tl.", "The formation energy is relative to hcp Tl, fcc Sr (ferromagnetic in r²SCAN+rVV10, unlike the real metal; the moments lower that metal by about 8 meV per Sr atom) and solid Br₂.", "No moments survive from a start with parallel spins.", "The band gap is indirect, from a point near k = (1, 0.32, 0) to the zone-boundary point k = (1, 0, 0). The least direct gap lies at the zone-boundary point k = (1, 0, 0). Here k is in the reciprocal axes of the conventional cell."], "on_the_method": {"known_error": "On compounds with a large volume per atom in our tests, it missed measured formation enthalpies by 0.06 eV per atom and volumes by 1.7% on average. Its competing phases and elements may have used any of our builds. Put on one zero, their energies agreed within 0.13 meV per atom in nine of ten, but about one magnetic run in fifty ended in another state."}}, "run_times": {"relaxation_and_ground_state": ["The learned potential PET-MAD, first guess at the structure, which DFT may not use (7 atoms): 10 s on 4 vCPUs (Intel Xeon).", "Our DFT code, r²SCAN+rVV10 single point, 3 runs (7 atoms): from 5 s (45 k-points, spin-polarised) to 10 s (36 k-points, spin-polarised) on 4 vCPUs, summing to 20 s.", "Our DFT code, r²SCAN+rVV10 relaxation, 4 runs (7 atoms): from 8 s (30 k-points, 7 steps) to 17 s (180 k-points, 3 steps) on 4 vCPUs, summing to 51 s.", "Our DFT code, r²SCAN+rVV10 single point with band energies, 2 runs (7 atoms, 45 k-points): 10 s (bands at 24 k-points) and 18 s (bands at 91 k-points) on 4 vCPUs (Intel Xeon).", "Our DFT code, r²SCAN+rVV10+SOC single point with band energies (7 atoms, 30 k-points, bands at 11 k-points): 9 s on 4 vCPUs (AMD EPYC 9R45).", "Our DFT code, r²SCAN+rVV10+SOC single point with band energies (7 atoms, 30 k-points, with a search for the band edges over many further k-points): 15 s on 16 vCPUs (Intel Xeon).", "Together these used 12 vCPU-minutes."]}}